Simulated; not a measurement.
{"formula": "K4CdAs2", "space_group": "R-3m", "property": "spin–orbit splittings at the band edges", "method": {"name": "r²SCAN with spin–orbit coupling", "program": "dft", "known_error": "In our tests on 11 semiconductors with no atom heavier than tellurium, r²SCAN's split-off energies were typically 5% under the measured ones (in Carrier and Wei, arXiv:cond-mat/0403409), while its gaps are usually too narrow, and its spin splittings have had only one test against measurement (Sakano et al., arXiv:1205.3005)."}, "notes": ["The bands, and so the gap, were made self-consistent with spin–orbit coupling, with no atom moved.", "The crystal has an inversion, which with time reversal keeps every level twofold, so no band's spins are split.", "Coordinates of k are in the reciprocal axes of the conventional cell."], "caution": "The crystal's structure or ground state is in some doubt; see the notes after the results.", "structure": {"cell": {"a": 5.74, "c": 27.667}, "sites": [["K", "6c", 0, 0, 0.208], ["K", "6c", 0, 0, 0.391], ["Cd", "3a", 0, 0, 0], ["As", "6c", 0, 0, 0.0895]], "relaxed_in": "r²SCAN+rVV10", "starting_structure": "a measured one from the Crystallography Open Database"}, "values": {"r²SCAN_gap_without_the_coupling_eV": 1.02, "r²SCAN_gap_with_the_coupling_eV": 1.02, "valence_top_at": "zone-boundary point k = (0, 0.5, 1)", "conduction_bottom_at": "Γ", "valence_spin_splitting_meV": 0, "valence_spin_splitting_coefficient_α_eV_Å": 0, "conduction_spin_splitting_meV": 0, "conduction_spin_splitting_coefficient_α_eV_Å": 0}, "ground_state": {"method": "r²SCAN+rVV10", "program": "dft", "energy_above_hull_meV_per_atom": 0, "magnetic_order": "none"}, "notes_on_the_results": {"notes": ["Without the coupling, neither edge is a threefold level that lies clear of the other bands, so no split-off energy is given.", "The remaining notes are on the crystal's structure and ground state.", "At its size, the gap in r²SCAN+rVV10 is typically 20 to 40% too narrow, by our tests, and can be under half the real one."]}, "run_times": {"this_property": ["r²SCAN single point, 2 runs (7 atoms): 4 s (32 k-points) and 9 s (196 k-points) on 4 vCPUs (AMD EPYC).", "r²SCAN single point with band energies, 2 runs (7 atoms, 32 k-points): 7 s (bands at 19 k-points) and 9 s (bands at 40 k-points) on 4 vCPUs (AMD EPYC).", "r²SCAN+SOC single point with band energies (7 atoms, 32 k-points, with a search for the band edges over many further k-points): 12 s on 16 vCPUs (AMD EPYC).", "Together these used 5.1 vCPU-minutes."]}}